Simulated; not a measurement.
{"formula": "K3Sn5Cl3F10", "space_group": "Cmcm", "property": "Bader charges", "method": {"name": "r²SCAN+rVV10, with Bader's analysis of the density", "program": "our DFT code", "known_error": "In our tests on over 100 crystals, our DFT code's and VASP's mean charges of an element differed by 0.01 e in the median, and by about 0.3 e at most, in perchlorates, where our DFT code's match a calculation with all the electrons."}, "notes": ["Sites are numbered by element in the order of the structure's list, and are given only where an element's atoms differ by 0.05 e or more.", "A Bader charge is not an oxidation state: in a salt it's usually smaller, and in an alloy it also counts how the atoms share the space.", "Our own script averages the atoms' charges, and gives any maximum of the density on a bond between two like atoms of a non-metal or metalloid to those atoms.", "The values leave out spin–orbit coupling.", "The remaining notes are on the crystal's structure and ground state.", "The gap of a halide in r²SCAN+rVV10 is typically 25 to 35% too narrow, by our tests."], "values": {"mean_charges_e": {"K": 0.89, "Sn": 1.52, "Cl": -0.76, "F": -0.8}, "charges_of_unlike_sites_e": {"Sn1": 1.48, "Sn2": 1.53, "Sn3": 1.53}, "mean_basin_volumes_Å3": {"K": 18.6, "Sn": 22.8, "Cl": 31.2, "F": 14.7}}, "structure": {"cell": {"a": 4.264, "b": 18.889, "c": 20.405}, "sites": [["K", "4a", 0, 0, 0], ["K", "8f", 0, 0.4419, 0.1634], ["Sn", "4c", 0, 0.7962, 0.25], ["Sn", "8f", 0, 0.1315, 0.1495], ["Sn", "8f", 0, 0.3271, 0.4997], ["Cl", "4c", 0, 0.5785, 0.25], ["Cl", "8f", 0, 0.1793, 0.6137], ["F", "4c", 0, 0.3292, 0.25], ["F", "4c", 0, 0.9056, 0.25], ["F", "8f", 0, 0.0268, 0.129], ["F", "8f", 0, 0.1408, 0.0373], ["F", "8f", 0, 0.3754, 0.6007], ["F", "8f", 0, 0.428, 0.0333]], "relaxed_in": "r²SCAN+rVV10", "starting_structure": "a measured one from the Crystallography Open Database"}, "ground_state": {"method": "r²SCAN+rVV10", "program": "our DFT code", "energy_above_hull_meV_per_atom": 0, "magnetic_order": "none"}, "run_times": {"this_property": ["Our DFT code, r²SCAN+rVV10 single point with Bader charges (42 atoms, 54 k-points): 42 s on 16 vCPUs (AMD EPYC)."]}}